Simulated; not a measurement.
{"property": "binding energies and charge levels of a defect pair", "host": "rock-salt MgO", "formula": "MgO", "space_group": "Fm-3m", "defect": "Li on a site of Mg next to Na on a site of Mg", "symbol": "Li_Mg–Na_Mg", "method": "The defects' values and the gaps are calculated by DFT, and not measured. The main ones are the hybrid HSE06's, with PBE0's and r²SCAN's beside them where those were obtained. The program is the DFT code (and for some runs version 0.2.0), a plane-wave PAW code, at 420 eV, with one mean-value k-point in each supercell. In every functional the cell is held at r²SCAN's lattice, and the host's sites and the distances between them are r²SCAN's. At each charge r²SCAN relaxed many starts in the small cell (sites, bonds made or broken, spins and random moves), and the best of those in the main cell. HSE06 then relaxed the best few at the charges that might be stable, with further starts where a carrier might settle on one atom. PBE0, whose gap is wider, relaxed HSE06's lowest states again. Charged cells have Kumagai and Oba's correction (Phys. Rev. B 89, 195205), by our own code, with the static permittivity. Band edges are the perfect crystal's in the same functional, a hybrid's from a coarse mesh plus r²SCAN's change to a fine one, and they aren't shifted to the measured gap. As a check of the size, r²SCAN's lowest structures were relaxed again in the large cell. There is no spin–orbit coupling, dispersion term or vibrational energy. Each run's spin is collinear and fixed. Open shells with no net spin were tried only on dangling bonds in a covalent crystal, or where some moments had turned over by themselves. Holes on separate anions were mostly tried only with parallel spins, so their net spin is undecided.", "known_error": "Against 60 measured levels of pairs, most of them in Si and none a deep one in an oxide, this method's HSE06 missed by 0.09 eV on average and by at most 0.42, so close levels or spins may be in the wrong order, and 14 of the 60 came out metastable or at or beyond a band's edge. Against 18 measured binding energies HSE06 missed by 0.21 eV on average and by at most 0.74, nearly always binding too strongly. Other functionals' values weren't checked against measurements. Levels in wide-gap oxides and nitrides are probably less sure, since they move with the share of exact exchange. The large cell moved about 95% of r²SCAN's levels and bindings by 0.09 eV or less, though it tends to move a layered host's further. Searching 61 defects again, with three times the random moves, found a lower state in HSE06 for 5 of them, by 0.2 to 0.5 eV, and at 7 of 183 stable charges.", "definitions": "The two parts are nearest neighbours of their kinds of site, and an interstitial lies beside its partner or on an atom beside it. A binding energy is the separate parts' energy less the pair's, so it's positive where they attract. At a fixed charge the parts share it in the cheapest way that their counted states allow, which may leave a hole (h⁺) or an electron (e⁻) to the crystal. At a given Fermi level each has its own stable charge, and electrons come and go at that level. A neutral defect is the lowest of its neutral state and its charged ones with their carriers given to the crystal, at the band's edge or self-trapped. Each charge has the lowest sites, shape and spin that were found for it, so a level may join states on unlike sites. Levels are thermodynamic. Stable charges, structures and unlabelled values are HSE06's. A level at or just beyond an edge is of a localised state, and may lie inside the real gap, above all where HSE06's is too narrow. Another functional's values are for the same charges, from its own valence band, and may lie outside its own gap. They're left out where no such state was obtained in it, or its lowest isn't counted. A state isn't counted if a carrier has over 30% of its weight spread on the far half of the atoms, so shallow, hydrogen-like levels are missing, and such a donor or acceptor shows as charged across the gap. Nor is one in which the host breaks down at an extreme charge, by joining its anions with more holes than the parts bring or by further atoms leaving their sites, though most that have a milder charge's shape do count, as do most pairs with v_O at +2. Such states weren't searched in full. A state's energy is its cell's less the perfect cell's, with its electrons exchanged at the valence band's top and no reservoir for its atoms. Its nearest atoms are in Å from its middle. An atom's moment is the spin in its share of the cell, which can be a neighbour's dangling bond's. A small v is a vacancy.", "notes_with_values_in_HSE06_unless_they_name_another_method": [], "band_gap_eV": {"HSE06": 6.54, "PBE0": 7.28, "r2SCAN": 5.68}, "binding_energies": {"at_fixed_charge": [{"reaction": "Li_Mg(0) + Na_Mg(0) → Li_Mg–Na_Mg(0)", "binding_eV": {"HSE06": 0.51, "PBE0": 0.53}}, {"reaction": "Li_Mg(0) + Na_Mg(-1) → Li_Mg–Na_Mg(-1)", "binding_eV": {"HSE06": 0.2, "PBE0": 0.2}}, {"reaction": "Li_Mg(-1) + Na_Mg(-1) → Li_Mg–Na_Mg(-2)", "binding_eV": {"HSE06": -0.46, "PBE0": -0.46, "r2SCAN": -0.47, "r2SCAN_in_the_large_cell": -0.46}}], "by_fermi_level_in_HSE06": [{"fermi_level": "the valence band's top", "reaction": "Li_Mg(+1) + Na_Mg(0) + e⁻ → Li_Mg–Na_Mg(0)", "binding_eV": {"HSE06": 0.49}}, {"fermi_level": "mid-gap", "reaction": "Li_Mg(-1) + Na_Mg(-1) → Li_Mg–Na_Mg(-2)", "binding_eV": {"HSE06": -0.46}}, {"fermi_level": "the conduction band's bottom", "reaction": "Li_Mg(-1) + Na_Mg(-1) → Li_Mg–Na_Mg(-2)", "binding_eV": {"HSE06": -0.46}}], "between_neutral_defects_in_HSE06": {"binding_eV": {"HSE06": 0.51}, "with_their_carriers_in_the_crystal": []}, "further_apart_in_r2SCAN": {"charge": -2, "about": "Some pairings beyond nearest neighbours, on the nearest pair's kinds of site, each relaxed once at its spin, with no search. A negative energy means that it's bound more strongly.", "pairings": [{"sites_apart_Å": 4.21, "energy_above_the_nearest_pair_eV": {"r2SCAN": -0.04}}]}}, "stable_charges_in_HSE06": [0, -1, -2], "charge_transition_levels": [{"transition": "(0/-1)", "above_valence_band_eV": {"HSE06": 0.6, "PBE0": 0.97, "r2SCAN": 0.19, "r2SCAN_in_the_large_cell": 0.18}, "below_conduction_band_in_HSE06_eV": 5.94}, {"transition": "(-1/-2)", "above_valence_band_eV": {"HSE06": 1.04, "PBE0": 1.41, "r2SCAN": 0.6, "r2SCAN_in_the_large_cell": 0.57}, "below_conduction_band_in_HSE06_eV": 5.5}], "parts_alone": {"Li_Mg": {"stable_charges_in_HSE06": [1, 0, -1], "charge_transition_levels": [{"transition": "(+1/0)", "above_valence_band_eV": {"HSE06": 0.03, "PBE0": 0.39}, "below_conduction_band_in_HSE06_eV": 6.51}, {"transition": "(0/-1)", "above_valence_band_eV": {"HSE06": 0.38, "PBE0": 0.74}, "below_conduction_band_in_HSE06_eV": 6.16}]}, "Na_Mg": {"stable_charges_in_HSE06": [0, -1], "charge_transition_levels": [{"transition": "(0/-1)", "above_valence_band_eV": {"HSE06": 0.28, "PBE0": 0.64}, "below_conduction_band_in_HSE06_eV": 6.26}]}}, "states": [{"method": "HSE06", "charge": 2, "stable_for_fermi_levels_eV": null, "net_spin_μB": 4, "structure": "One Li lies 0.31 Å from a 6-fold site of Mg, with 6 O at 1.95 to 2.44 Å. One Na lies on a 6-fold site of Mg, with 6 O at 2.19 to 2.26 Å. Those two atoms are 3.24 Å apart. Its largest moments, in μB, are 0.72 on O, 0.72 on O, 0.62 on O, 0.14 on O and 0.10 on O.", "energy_eV": {"HSE06": 2166.851}, "of_which_Kumagai_Oba_correction_eV": 0.358}, {"method": "HSE06", "charge": 1, "stable_for_fermi_levels_eV": null, "net_spin_μB": 3, "structure": "One Li lies 0.30 Å from a 6-fold site of Mg, with 6 O at 1.96 to 2.43 Å. One Na lies on a 6-fold site of Mg, with 6 O at 2.19 to 2.27 Å. Those two atoms are 3.27 Å apart. Its largest moments, in μB, are 0.72 on O, 0.71 on O, 0.52 on O and 0.26 on O.", "energy_eV": {"HSE06": 2166.465}, "of_which_Kumagai_Oba_correction_eV": 0.049}, {"method": "HSE06", "charge": 0, "stable_for_fermi_levels_eV": [0.0, 0.6], "net_spin_μB": 2, "structure": "One Na lies on a 6-fold site of Mg, with 6 O at 2.20 to 2.27 Å. One Li lies 0.30 Å from a 6-fold site of Mg, with 6 O at 1.96 to 2.41 Å. Those two atoms are 3.29 Å apart. Its largest moments, in μB, are 0.72 on O and 0.72 on O.", "energy_eV": {"HSE06": 2166.377}, "of_which_Kumagai_Oba_correction_eV": 0, "nearest_atoms": ["Na 0.00 -1.16 1.16", "Li 0.00 1.16 -1.16", "O 0.00 3.12 -0.96", "O 0.00 0.96 -3.11", "O 2.09 0.93 -0.93", "O -2.09 0.93 -0.93", "O 2.20 -1.14 1.14", "O -2.20 -1.14 1.14", "O 0.00 -1.16 3.37", "O 0.00 -3.38 1.15", "O 0.00 -1.24 -1.11", "O 0.00 1.11 1.24", "Mg 0.00 3.05 -3.06", "Mg -2.08 0.95 -3.04", "Mg 2.08 3.04 -0.95", "Mg 2.08 0.95 -3.04", "Mg -2.08 3.04 -0.95"]}, {"method": "HSE06", "charge": -1, "stable_for_fermi_levels_eV": [0.6, 1.04], "net_spin_μB": 1, "structure": "One Li lies on a 6-fold site of Mg, with 6 O at 1.98 to 2.42 Å. One Na lies on a 6-fold site of Mg, with 6 O at 2.20 to 2.26 Å. Those two atoms are 3.09 Å apart. Its largest moments, in μB, are 0.72 on O.", "energy_eV": {"HSE06": 2166.975}, "of_which_Kumagai_Oba_correction_eV": 0.272, "nearest_atoms": ["Li 1.04 1.14 0.00", "Na -1.04 -1.14 0.00", "O 1.07 3.12 0.00", "O -1.07 1.06 0.00", "O 1.07 0.94 -2.14", "O 1.07 0.94 2.14", "O 3.23 0.96 0.00", "O -1.02 -1.16 -2.21", "O -1.02 -1.16 2.21", "O -3.25 -1.16 0.00", "O -1.04 -3.38 0.00", "O 1.23 -1.27 0.00", "Mg -1.02 3.05 0.00", "Mg 1.06 3.03 -2.08", "Mg 1.06 3.03 2.08", "Mg 3.15 3.04 0.00", "Mg -1.00 0.93 2.05", "Mg -1.01 0.93 -2.05"]}, {"method": "HSE06", "charge": -2, "stable_for_fermi_levels_eV": [1.04, 6.54], "net_spin_μB": 0, "structure": "One Li lies on a 6-fold site of Mg, with 6 O at 2.13 to 2.22 Å. One Na lies on a 6-fold site of Mg, with 6 O at 2.20 to 2.24 Å. Those two atoms are 2.88 Å apart.", "energy_eV": {"HSE06": 2168.012}, "of_which_Kumagai_Oba_correction_eV": 0.904, "nearest_atoms": ["Li 1.02 1.02 0.00", "Na -1.02 -1.02 0.00", "O 1.18 -1.11 0.00", "O -1.11 1.18 0.00", "O 1.06 1.06 2.16", "O 1.06 1.06 -2.16", "O -1.05 -1.04 -2.21", "O 3.24 1.07 0.00", "O -1.04 -1.05 2.22", "O 1.07 3.24 0.00", "O -1.05 -3.26 0.00", "O -3.26 -1.05 0.00", "Mg -1.01 1.04 2.04", "Mg 1.04 -1.01 2.04", "Mg 1.04 -1.01 -2.04", "Mg -1.01 1.04 -2.04"]}], "search": {"charges_tried": [-4, -3, -2, -1, 0, 1, 2], "r2SCAN_relaxations_in_the_small_cell": 310, "r2SCAN_relaxations_in_the_main_cell": 22, "HSE06_relaxations": 26}, "host_crystal": {"lattice": "relaxed in r²SCAN", "primitive_cell_Å": ["2.1022 -2.1022 0.0000", "-2.1022 0.0000 -2.1022", "2.1022 2.1022 0.0000"], "atoms_Å": ["Mg 0.0000 0.0000 0.0000", "O 2.1022 0.0000 0.0000"], "static_permittivity_in_r2SCAN_xx_yy_zz": [9.8, 9.8, 9.8], "supercells": {"small": {"atoms": 78, "nearest_image_Å": 9.9}, "main": {"atoms": 160, "nearest_image_Å": 12.6, "matrix": [[1, 4, 5], [-1, -2, 3], [3, -2, -1]], "k_point": [0.23, -0.23, -0.25]}, "large": {"atoms": 350, "nearest_image_Å": 16}}}, "run_times": ["search of many r²SCAN relaxations, four at a time, in the small cell, 9 runs (78 atoms): 556 to 1,402 s each on 16 vCPUs (AMD EPYC, Intel Xeon).", "r²SCAN relaxation, in the main cell, 24 runs: 43 to 248 s each on 8 vCPUs (AMD EPYC, Intel Xeon).", "HSE06 band edges, in the primitive cell (2 atoms): 10 s on 32 vCPUs (AMD EPYC).", "r²SCAN band edges, in the primitive cell, 2 runs (2 atoms): 6 to 21 s each on 32 vCPUs (AMD EPYC).", "HSE06 relaxation, in the main cell, 27 runs: 5 to 30 s each on one H100.", "r²SCAN relaxation, in the large cell, 5 runs: 5 to 10 s each on one H100.", "PBE0 relaxation, in the main cell, 5 runs: 5 to 13 s each on one H100.", "PBE0 band edges, in the primitive cell (2 atoms): 7 s on 32 vCPUs (AMD EPYC)."]}